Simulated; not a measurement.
{"formula": "NH4YbP2O7", "space_group": "P2_1/c", "property": "Bader charges", "method": {"name": "r²SCAN, with Bader's analysis of the density", "program": "our DFT code", "known_error": "In our tests on over 100 crystals, our DFT code's and VASP's mean charges of an element differed by 0.01 e in the median, and by about 0.3 e at most, in perchlorates, where our DFT code's match a calculation with all the electrons."}, "notes": ["Sites are numbered by element in the order of the structure's list, and are given only where an element's atoms differ by 0.05 e or more.", "A Bader charge is not an oxidation state: in a salt it's usually smaller, and in an alloy it also counts how the atoms share the space.", "Our own script averages the atoms' charges, and gives any maximum of the density on a bond between two like atoms of a non-metal or metalloid to those atoms.", "The values leave out spin–orbit coupling.", "The remaining notes are on the crystal's structure and ground state.", "r²SCAN binds trivalent Yb too weakly, by about 0.6 eV for each Yb atom beyond its usual error, and divalent YbCl₂ by 0.4, in our tests against measurement. It also puts Yb's filled 4f levels too high, which narrows the gap of a compound of divalent Yb or closes it.", "Beside the open 4f shell of trivalent Ce, Eu or Yb, the gap in r²SCAN usually opens at the 4f levels, and was 4 to 8 times too narrow in our tests on five oxides.", "With spin–orbit coupling a gap in r²SCAN is usually too narrow, so it needn't be nearer the real one than the gap without.", "r²SCAN can choose the wrong magnetic order, or give one to a crystal that really has none."], "caution": "The crystal's structure or ground state is in some doubt; see the notes after the results.", "structure": {"cell": {"a": 7.525, "b": 10.941, "c": 8.616, "beta": 104.39}, "sites": [["N", "4e", 0.1988, 0.1679, 0.0553], ["H", "4e", 0.108, 0.2371, 1.016], ["H", "4e", 0.1342, 0.102, 0.1079], ["H", "4e", 0.2359, 0.1315, 0.9583], ["H", "4e", 0.3153, 0.1985, 0.1378], ["Yb", "4e", 0.2329, 0.6022, 0.2513], ["P", "4e", 0.1346, 0.9014, 0.3162], ["P", "4e", 0.4448, 0.6387, 0.6819], ["O", "4e", 0.0154, 0.0026, 0.2211], ["O", "4e", 0.0799, 0.724, 0.7441], ["O", "4e", 0.1439, 0.5931, 0.9924], ["O", "4e", 0.3323, 0.6182, 0.5127], ["O", "4e", 0.3396, 0.5696, 0.7989], ["O", "4e", 0.3671, 0.0793, 0.7826], ["O", "4e", 0.4613, 0.727, 0.2314]], "relaxed_in": "r²SCAN", "starting_structure": "a measured one from the Crystallography Open Database"}, "values": {"mean_charges_e": {"N": -1.17, "H": 0.51, "Yb": 2.3, "P": 3.88, "O": -1.56}, "charges_of_unlike_sites_e": {"O1": -1.55, "O2": -1.55, "O3": -1.55, "O4": -1.56, "O5": -1.61, "O6": -1.55, "O7": -1.54}, "mean_basin_volumes_Å3": {"N": 15.8, "H": 2.7, "Yb": 12.4, "P": 2.8, "O": 17.0}}, "ground_state": {"method": "r²SCAN", "program": "our DFT code", "energy_above_hull_meV_per_atom": 0, "magnetic_order": "ferromagnetic", "kind_of_order_is_decided_in_this_method": false}, "notes_on_the_results": {"notes": ["The basins leave out 5% of the cell, where the density is under 0.001 electrons per bohr³.", "The remaining notes are on the crystal's structure and ground state.", "The magnetic order is undecided, since the lowest states are too close to rank with confidence.", "The gap depends on the order: in r²SCAN and on the same k-points, another state, with opposed spins and no net moment, has a gap that is 0.08 eV wider.", "The ground state's band edges weren't searched for again with spin–orbit coupling, so its gap with that may be too wide."]}, "run_times": {"this_property": ["Our DFT code, r²SCAN single point with Bader charges (60 atoms, 72 k-points, spin-polarised): 7.8 min on 32 vCPUs (AMD EPYC)."]}}